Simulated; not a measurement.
{"formula": "MgGeO3", "space_group": "Cmcm", "property": "doping limits", "method": {"name": "r²SCAN supercells of the charged native defects, at one k-point, corrected for their size, and set against HSE06's band edges", "program": "VASP 6.6.1, with our DFT code for the band edges and the permittivity, and pydefect 0.10.1 for the correction", "known_error": "Where two crystals' limits differed by 0.75 eV or more, the one with the lower value had reached the higher measured carrier density in 26 of 26 p-type pairs, mostly against three oxides, and 36 of 47 n-type ones, and in wide gaps the limits can be too hopeful by 0.7 eV or more."}, "notes": ["The limits are from vacancies of Mg, Ge and O; interstitial Mg, Ge and O; the antisites O on Mg, O on Ge, Mg on O, Ge on O, Ge on Mg and Mg on Ge. Net charges are in brackets, with any spin. With its electrons paired, each is taken at its usual charges, or, if it has none, at growing charges of both signs, up to one that is too great for it, and beyond 4 only as far as its ions' full charges lead. Unpaired electrons are tried where one of those states has a level for them. A listed state needn't be the defect's stable one anywhere in the gap, and at a high charge may include carriers that the host traps beside it. The supercell has 120 atoms, and its images lie 10.9 Å apart. There, at one mean-value k-point, away from Γ, VASP relaxed 92 defect structures with PBEsol, and then, with r²SCAN, each defect's best at each charge that it held. A relaxation stops, often at its first step in the second functional, once it is predicted to gain under 4 meV more in the first or 8 meV in the second, and that gain is counted. One that runs out of steps may have up to 50 meV left. The size correction (after Kumagai and Oba) uses a static permittivity of 11 to 36 by axis.", "A limit is the Fermi level at which the first of these native defects costs nothing, and says nothing of whether a dopant dissolves or is shallow.", "The remaining notes are on the crystal's structure and ground state.", "The gap in r²SCAN is typically 20 to 30% too narrow, by our tests."], "caution": "Some of these results are doubtful; see the notes after them.", "values": {"host_band_gap_eV": 4.73, "p_type_limit_above_valence_band_eV": 1.26, "n_type_limit_below_conduction_band_eV": 1.09, "growth_for_these_limits": "the best for each doping"}, "structure": {"cell": {"a": 2.809, "b": 9.342, "c": 6.931}, "sites": [["Mg", "4c", 0, 0.26, 0.25], ["Ge", "4a", 0, 0, 0], ["O", "4c", 0, 0.9169, 0.25], ["O", "8f", 0, 0.3691, 0.5599]], "relaxed_in": "r²SCAN", "starting_structure": "a calculated one from the Materials Project"}, "ground_state": {"method": "r²SCAN", "program": "our DFT code", "energy_above_hull_meV_per_atom": 140, "magnetic_order": "none"}, "notes_on_the_results": {"notes": ["Aligned by the mean electrostatic potential, HSE06's valence-band top lies 0.85 eV below r²SCAN's, and its conduction-band bottom 0.23 eV above r²SCAN's, whose gap is 3.65 eV with the supercell's settings. The chemical potentials are bounded by the crystal's competing phases, calculated in our DFT code with r²SCAN at 0 K, and by O₂ at 1000 K and 1 bar, with free energies from CODATA and the NIST-JANAF tables. Any lower form of its own formula is ignored. These energies put the crystal 132 meV per atom above its competing phases of other formulas, so it is taken as level with them, which narrows the chemical potentials' range or fixes them. No growth is in equilibrium with so unstable a crystal. Its own atoms' chemical potentials are on average 0.13 eV higher than those that are used, and one element's may be many times that, which could shift a limit either way.", "p-type limit: 1.26 eV, counted from the valence-band top into the gap. With the Fermi level there, Ge on Mg (2+) costs nothing. This is with chemical potentials, counted from the elements at 0 K, of −5.16 eV for Mg, −3.25 eV for Ge and −1.10 eV for O, in equilibrium with O₂ gas at 1000 K and 1 bar, solid GeO₂ from the Materials Project and solid Mg₂GeO₄ from the Materials Project.", "In that growth, with the Fermi level at the valence-band top, the formation energies, in the order in which the donors would pin it, are −2.52 eV for Ge on Mg (2+), −2.31 eV for the O vacancy (2+), −0.43 eV for interstitial Ge (4+), −0.35 eV for Ge on O (4+), −0.15 eV for Mg on O (4+), 1.06 eV for interstitial Ge (3+, spin 1/2), 0.40 eV for Ge on Mg (+, spin 1/2), 1.25 eV for interstitial Mg (2+), 1.96 eV for Mg on O (3+, spin 1/2), 0.80 eV for the O vacancy (+, spin 1/2), 2.50 eV for Ge on O (3+, spin 1/2), 3.11 eV for interstitial Ge (2+), 4.02 eV for Mg on O (2+), 4.65 eV for Ge on O (2+), 5.99 eV for O on Ge (2+, spin 2), 3.59 eV for O on Mg (+, spin 1/2), 7.03 eV for O on Ge (+, spin 3/2) and 7.71 eV for Mg on O (+, spin 1/2). Ge on Mg (2+) has 5 O at 1.86 to 1.89 Å, where Mg had 8 O at 2.03 to 2.38 Å (of which 3 O are now 2.74 to 2.92 Å away), and lies 0.6 Å off the site.", "n-type limit: 1.09 eV, counted from the conduction-band bottom into the gap. With the Fermi level there, the Mg vacancy (2−) costs nothing. This is with chemical potentials, counted from the elements at 0 K, of −3.53 eV for Mg, 0.00 eV for Ge and −2.73 eV for O, in equilibrium with elemental Ge, solid GeO₂ from the Materials Project and solid Mg₂GeO₄ from the Materials Project.", "In that growth, with the Fermi level at the conduction-band bottom, the formation energies, in the order in which the acceptors would pin it, are −2.19 eV for the Mg vacancy (2−), −1.79 eV for Mg on Ge (2−), −1.79 eV for the Ge vacancy (4−), 0.92 eV for the Ge vacancy (3−, spin 1/2), 1.62 eV for O on Mg (4−), 3.61 eV for O on Ge (6−), 3.48 eV for O on Ge (5−, spin 1/2), 3.04 eV for O on Ge (4−), 3.20 eV for O on Mg (3−, spin 1/2), 1.17 eV for the Mg vacancy (−, spin 1/2), 4.31 eV for O on Ge (3−, spin 1/2), 4.08 eV for interstitial O (2−), 4.17 eV for O on Mg (2−), 2.48 eV for Mg on Ge (−, spin 1/2), 6.40 eV for Ge on O (2−), 6.90 eV for O on Ge (2−), 4.78 eV for interstitial O (−, spin 1/2), 5.65 eV for O on Mg (−, spin 1/2), 6.14 eV for Ge on O (−, spin 1/2) and 9.89 eV for O on Ge (−, spin 1/2). Where a defect costs more at a greater charge, by these energies it never takes that charge with the Fermi level in the gap. Around the Mg vacancy (2−), its 8 nearest O (at first 2.03 to 2.38 Å away) move about 0.1 Å outwards.", "HSE06 often falls short in a gap this wide. DD-RSH-CAM, a hybrid whose exact exchange follows the crystal's screening in r²SCAN, puts the band edges 6.2 eV apart, by our DFT code and without spin–orbit coupling. In oxides that is often 0.5 eV or more too wide. With its edges in place of HSE06's, the same defects would give a p-type limit of 2.39 eV and an n-type limit of 1.48 eV. In our tests on four oxides and nitrides, published n-type limits lay within about 0.2 eV of DD-RSH-CAM's, and three p-type ones between the two hybrids'.", "O on Mg (2+), O on Ge (4+), O on Ge (3+), Ge on O (6+) and Ge on O (5+) are left out, since each doesn't hold that charge here, and takes electrons from the valence band or from distant atoms. Mg on O (2−), Mg on O (−), Ge on O (4−) and Ge on O (3−) are left out, since each doesn't hold that charge here, and gives electrons to the conduction band or to distant atoms. Whether a defect holds a charge was tested only in PBEsol or r²SCAN, so a state that is left out might be held with the Fermi level between r²SCAN's band edge and HSE06's. One of the runs for O on Ge (2−) gave no usable energy, so a cheaper form may have been missed. A hole or an electron in a wide orbital that is made of a band's own states is taken to move with that band's edge from r²SCAN to HSE06. The formation energies above include that change, which is 0.85 eV for Mg on Ge (−, spin 1/2).", "The remaining notes are on the crystal's structure and ground state.", "The crystal lies 140 meV per atom above another structure of this formula, a measured one (COD 9000963) in space group C2/c."]}, "run_times": {"this_property": ["Our DFT code, r²SCAN single point (10 atoms, 120 k-points): 8 s on 4 vCPUs (AMD EPYC).", "Our DFT code, HSE06 single point with band energies (10 atoms, 81 k-points, bands at 4 k-points): 24 s on 16 vCPUs (AMD EPYC).", "Our DFT code, r²SCAN single point with band energies (10 atoms, 300 k-points, bands at 4 k-points): 18 s on 4 vCPUs (AMD EPYC).", "Our DFT code, r²SCAN DFPT Γ-point phonons, permittivity and Born charges with their ground state (10 atoms, 120 k-points, further k-points of its own for the field's response): 12 s on 16 vCPUs (AMD EPYC).", "pydefect, finite-size charge corrections, 132 runs: 2 to 4 s each on 4 vCPUs (AMD EPYC), summing to 5.7 min.", "Our DFT code, r²SCAN DFPT permittivity and Born charges with their ground state (10 atoms, 120 k-points, further k-points of its own for the field's response): 8 s on 16 vCPUs (AMD EPYC).", "Our DFT code, RPA@r²SCAN dielectric matrix at one q-point with its ground state (10 atoms, 6 k-points, 816 empty bands, 150 eV screening cutoff): 11 s on 4 vCPUs (AMD EPYC).", "Our DFT code, DD-RSH-CAM single point (10 atoms, 81 k-points): 13 s on 16 vCPUs (AMD EPYC).", "Our DFT code, DD-RSH-CAM's screened stand-in single point with band energies (10 atoms, 81 k-points, bands at 4 k-points): 46 s on 16 vCPUs (AMD EPYC).", "Its runs, timed or not, include those on the perfect crystal, and any on an element, but not those behind its hull of competing phases."]}}